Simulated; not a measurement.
{"formula": "Ca2Sb2S5", "space_group": "P2_1/c", "property": "dielectric response", "method": {"name": "r²SCAN perturbation theory for the field, and r²SCAN+rVV10 finite displacements for the vibrations, at 0 K", "program": "dft", "known_error": "In our tests against measurements, in r²SCAN, electronic permittivities of main-group and closed-shell compounds were typically 4% too high (65 crystals), and static ones under 20 were 4% off (85, mostly measured at room temperature)."}, "notes": ["The indices and the reflectance, at normal incidence, hold well below the gap and above the vibrations, and the polarisability is by Clausius and Mossotti's relation. A single permittivity is a mean over directions, and the single index and the reflectance follow from the mean electronic permittivity. The principal indices are listed lowest first, and the birefringence is their spread.", "Tensors have x along a and y in the plane of a and b, and a Born tensor is that of the atom at its site's listed position, with a row for each direction of the field. An element's sites are numbered in the structure's order.", "The listed frequencies are harmonic, at Γ and transverse, with each degenerate set given once. Stability away from Γ wasn't calculated.", "The values leave out spin–orbit coupling.", "The remaining notes are on the crystal's structure and ground state.", "The gap in r²SCAN+rVV10 is typically 20 to 30% too narrow, by our tests."], "values": {"static_permittivity": 15.1, "electronic_permittivity": 6.9, "ionic_permittivity": 8.16, "refractive_index": 2.63, "principal_refractive_indices": [2.554, 2.559, 2.76], "birefringence": 0.206, "reflectance_below_the_gap": 0.201, "electronic_polarisability_Å3_per_formula_unit": 35.8, "static_permittivity_tensor": [[15.5, 0, -2.0], [0, 12.1, 0], [-2.0, 0, 17.5]], "electronic_permittivity_tensor": [[6.79, 0, -0.47], [0, 6.55, 0], [-0.47, 0, 7.35]], "born_charges_e": [{"site": "Ca1", "mean": 2.54, "tensor": [[2.78, -0.01, 0.14], [-0.45, 2.41, 0.32], [-0.05, 0, 2.42]]}, {"site": "Ca2", "mean": 2.41, "tensor": [[2.25, 0.27, -0.13], [0.45, 2.46, -0.41], [-0.17, -0.45, 2.51]]}, {"site": "Sb1", "mean": 3.35, "tensor": [[4.0, 0.39, -0.14], [0.2, 3.3, 0.58], [-0.13, 0.77, 2.75]]}, {"site": "Sb2", "mean": 3.21, "tensor": [[3.38, -0.46, -0.29], [-0.7, 2.15, -0.11], [-0.41, -0.24, 4.11]]}, {"site": "S1", "mean": -2.56, "tensor": [[-2.59, -0.08, 1.15], [-0.15, -1.97, 0.38], [1.05, 0.2, -3.11]]}, {"site": "S2", "mean": -2.51, "tensor": [[-2.11, 0.29, -0.1], [-0.16, -3.55, -0.03], [-0.2, 0.37, -1.87]]}, {"site": "S3", "mean": -2.54, "tensor": [[-3.29, 0.2, -0.57], [0.58, -1.87, -0.44], [-0.13, -0.25, -2.47]]}, {"site": "S4", "mean": -1.91, "tensor": [[-1.84, 0.73, -0.03], [0.47, -1.95, 0.13], [0.04, 0.26, -1.94]]}, {"site": "S5", "mean": -1.99, "tensor": [[-2.57, -0.54, -0.03], [-0.34, -0.98, -0.08], [0.02, -0.23, -2.41]]}], "infrared_active_frequencies_cm-1": [41, 47, 53, 60, 60, 68, 72, 87, 88, 91, 98, 100, 112, 114, 122, 124, 132, 139, 143, 144, 155, 157, 167, 169, 182, 189, 193, 208, 220, 227, 229, 236, 236, 238, 240, 240, 245, 252, 253, 261, 262, 265, 274, 281, 290, 303, 314, 326, 330, 339, 347], "permittivity_that_each_adds": [0.17, 0.71, 0.04, 0.1, 0.0, 0.25, 0.15, 0.04, 0.39, 0.0, 0.04, 0.17, 0.08, 0.1, 0.19, 0.0, 0.06, 0.19, 0.01, 0.27, 0.47, 0.0, 0.25, 0.01, 0.04, 0.05, 0.02, 0.02, 0.48, 0.08, 0.33, 0.12, 0.06, 0.3, 0.91, 0.43, 0.39, 0.16, 0.02, 0.29, 0.02, 0.21, 0.13, 0.14, 0.02, 0.17, 0.0, 0.0, 0.0, 0.05, 0.02], "other_optical_frequencies_cm-1": [36, 41, 47, 54, 65, 67, 71, 76, 77, 82, 88, 100, 100, 108, 112, 113, 119, 121, 128, 129, 131, 149, 150, 160, 166, 171, 178, 191, 192, 197, 197, 202, 228, 230, 234, 237, 241, 243, 245, 246, 251, 252, 262, 275, 276, 279, 284, 292, 299, 301, 333, 334, 336, 351], "highest_polar_longitudinal_frequency_cm-1": 355}, "structure": {"cell": {"a": 15.04, "b": 5.689, "c": 11.33, "beta": 111.17}, "sites": [["Ca", "4e", 0.1059, 0.2211, 0.3068], ["Ca", "4e", 0.3342, 0.231, 0.1672], ["Sb", "4e", 0.124, 0.7421, 0.5721], ["Sb", "4e", 0.3846, 0.6596, 0.9467], ["S", "4e", 0.0976, 0.7225, 0.2754], ["S", "4e", 0.1209, 0.191, 0.0633], ["S", "4e", 0.2983, 0.7309, 0.1581], ["S", "4e", 0.3044, 0.2206, 0.4033], ["S", "4e", 0.4998, 0.0111, 0.6534]], "relaxed_in": "r²SCAN+rVV10", "starting_structure": "a measured one from the Crystallography Open Database"}, "ground_state": {"method": "r²SCAN+rVV10", "program": "dft", "energy_above_hull_meV_per_atom": 1, "magnetic_order": "none"}, "notes_on_the_results": {"notes": ["Of the 8.16 that the ions add to the mean permittivity, 0.91 comes from the vibration at 240 cm⁻¹ (kinetic energy 67% S, 22% Ca and 11% Sb) and 0.71 from that at 47 cm⁻¹ (64% Sb, 26% S and 10% Ca). The lowest vibration that adds 0.1 or more is at 41 cm⁻¹ (78% Sb and 18% S), and adds 0.17. The polar vibrations' mean frequency, weighted by what each adds and taken over inverse squares, is 102 cm⁻¹.", "The lowest optical vibration's kinetic energy is 70% Sb and 21% S, and the highest one's 82% S and 14% Sb.", "The structure's symmetry forbids piezoelectricity."]}, "run_times": {"this_property": ["r²SCAN+rVV10 finite-difference Γ-point phonons with their ground state (36 atoms, 18 k-points): 18 min on 16 vCPUs (Intel Xeon 6975P-C).", "r²SCAN DFPT permittivity and Born charges with their ground state (36 atoms, 18 k-points, 240-point k-mesh for the density and further k-points of its own for the field's response): 29 s on one H100 GPU.", "Together these used 4.9 vCPU-hours and 29 s of an H100."]}}